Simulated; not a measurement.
{"step": "CHCHO* → HCO* + CH*", "face": "Rh(111)", "about": "Part of a network of reactions for the thermal atomic layer deposition of Rh on itself. The slab was cut from the crystal at rev-vdW-DF2's lattice (a = 3.811 Å), and is 6.6 Å thick, with its lowest 50% of atoms held. In rev-vdW-DF2's tests of this slab with Cl, CO and an adatom, a finer k-mesh than the energies' moved an energy of adsorption by up to 0.01 eV (0.6%), a wider cell (where the site was the same) by 0.04 eV (2.1%), and more held layers by 0.06 eV (3.0%), where the percentages are of those energies' mean size. The clean slab has no moment in rev-vdW-DF2, but r²SCAN+rVV10 has a magnetic state that is 3 meV an atom lower, which isn't used.", "method": "Plane-wave PAW DFT in our DFT code. rev-vdW-DF2 made the structures and vibrations, from starts that learned potentials proposed, and r²SCAN+rVV10, optB88-vdW and RPBE are single points on those structures. optB88-vdW is close kin to rev-vdW-DF2, so their agreement shows little, and RPBE has no dispersion, so it binds large fragments too weakly. A star marks what is adsorbed. Each fragment is alone in its cell on a clean face, where a film that grows is crowded and rough. Energies are electronic, with no zero-point energy unless they say so. The slab is Rh64, with its lowest 32 atoms held, in a cell of 1.01 nm² by 22.5 Å, with a dipole correction. Its k-mesh is 2×2 shifted for structures and 3×3 shifted for energies, which are extrapolated from a Gaussian smearing of 0.2 eV. Each energy had a search for lower electronic states. rev-vdW-DF2's also tested for a magnet, and the other methods have spin only where it found one. Wavenumbers are with the slab held still, so by the reduced mass the stretch of a bond to one of its atoms is too low, by up to about half where that atom is much the lighter. Reactants and products are each at their lowest found, and apart, from runs that aren't among those timed here. Atoms count as bonded within 1.22 times the sum of their covalent radii plus 0.1 Å, and hollows of different stacking aren't told apart.", "search": "The learned potential PET-MAD began 18 scans and 40 guesses with the bonds half made, and refined the lowest, which it also tried at 24 other places. Another learned potential climbed from 32 copies of the lowest tops. DFT tried 3 of the lowest paths, and a lower one may exist. Moves between sites and conformers are taken to be faster than the step. One calculator jumped between all these structures, which is the likely cause of any warning on its trajectory's energy.", "known_errors": ["Against 15 barriers of small molecules on Ru, Rh, Ir and NiAl, derived from measurements (three are those of functionals that match molecular beams, one of them RPBE), the mean absolute error was 0.41 eV (46% of the mean size) in rev-vdW-DF2, 0.50 (55%) in r²SCAN+rVV10, 0.35 (39%) in optB88-vdW and 0.16 (18%) in RPBE. On average rev-vdW-DF2 put the 7 from the gas 0.56 eV (77%) too low, the 5 splittings on the surface 0.29 eV (31%) too low and the 3 recombinations 0.28 eV (22%) too high. In rev-vdW-DF2, 29 differences between them of over 0.2 eV (0.87 on average) were 58% off, and 86% had the right sign. So rev-vdW-DF2 missed our pass mark (0.2 eV and 25%, with differences under 50% off and 85% right in sign). RPBE met it. Trends between faces are barely tested. No measured case had a halogen, a precursor or a large ligand, or was on Mo or a silicide.", "A random 162 steps were searched again on PET-MAD alone, about three times as hard and from another seed. In rev-vdW-DF2 its top was over 0.1 eV lower (about 14% of a typical barrier) in 24, and that much higher in 11. Only 10 of the lower ones were converged saddles that lead to the products, and those were at most 0.5 eV lower.", "As a test of the program alone, VASP made r²SCAN+rVV10 single points on the same structures for 1099 steps of smaller fragments without spin. Its barriers differed from our DFT code's by a mean 0.004 eV (0.6% of their mean size), and by at most 0.03."], "outcome": "The top is a saddle that was converged on DFT's forces, with a negative curvature along its mode. DFT relaxations from its two sides gave the structures before and after it. Those could stop at 0.05 eV/Å, so either may be a shelf and no true minimum.", "top_above_the_reactants_eV": {"rev-vdW-DF2": 0.55, "r²SCAN+rVV10": 0.55, "optB88-vdW": 0.64, "RPBE": 0.62, "range": "0.09 eV, 15% of their mean size (0.09 eV without RPBE)"}, "reaction_energy_eV": {"rev-vdW-DF2": -0.35, "r²SCAN+rVV10": -0.43, "optB88-vdW": -0.27, "RPBE": -0.26, "range": "0.17 eV, 52% of their mean size (0.16 eV without RPBE)", "signs": "agree"}, "rates": {"about": "By transition-state theory, at kT/h over the highest in free energy of the top and the two sides, with no tunnelling, diffusion or count of equivalent paths. Where two fragments meet, a constant is per site, and is to be multiplied by both coverages. The adsorbate's atoms vibrate harmonically on a rigid slab, with imaginary modes and those under 50 cm⁻¹ raised to that, which understates the entropy of what is loosely bound.", "°C": [200, 300, 400], "forward": {"rev-vdW-DF2_zero_point_change_to_the_top_eV": -0.08, "rev-vdW-DF2_prefactor_over_the_top_at_300_°C_per_s": "3.0e+12", "log10_rate_constant_per_s": {"rev-vdW-DF2": [7.4, 8.3, 9.0], "r²SCAN+rVV10": [7.5, 8.4, 9.1], "optB88-vdW": [6.5, 7.6, 8.4], "RPBE": [6.7, 7.7, 8.5], "range": [1.0, 0.8, 0.7], "range_without_RPBE": [1.0, 0.8, 0.7]}}, "backward": {"rev-vdW-DF2_zero_point_change_to_the_top_eV": 0.01, "rev-vdW-DF2_prefactor_over_the_top_at_300_°C_per_s": "5.2e+12", "log10_rate_constant_per_s": {"rev-vdW-DF2": [3.0, 4.7, 5.9], "r²SCAN+rVV10": [2.2, 4.1, 5.4], "optB88-vdW": [3.0, 4.7, 5.9], "RPBE": [3.2, 4.9, 6.1], "range": [1.0, 0.8, 0.7], "range_without_RPBE": [0.8, 0.6, 0.5]}}}, "in_rev-vdW-DF2": {"apart": {"CHCHO*": "C to 2 Rh; O to 1 Rh", "CH*": "C to 3 Rh", "HCO*": "C to 2 Rh; O to 1 Rh"}, "along_the_path": {"before": {"eV_against_the_top_on_the_structures_mesh": -0.52, "parting_C1–C3_Å": 1.43, "bonded": "C to 2 Rh; O to 1 Rh"}, "top": {"eV_against_the_top_on_the_structures_mesh": 0.0, "parting_C1–C3_Å": 1.81, "bonded": "C to 3 Rh; C to 1 Rh; O to 1 Rh"}, "after": {"eV_against_the_top_on_the_structures_mesh": -0.81, "parting_C1–C3_Å": 2.92, "bonded": "C to 3 Rh; C to 2 Rh; O to 1 Rh"}}, "at_the_top": {"bonds_to_the_slab_Å": {"C1–Rh(s)": [1.99, 2.06, 2.07], "C3–Rh(s)": [2.01], "O5–Rh(s)": [2.1]}, "own_bonds_Å": {"C1–H2": 1.1, "C1–C3": 1.81, "C3–H4": 1.11, "C3–O5": 1.27}, "bader_charge_e": -0.53, "bader_charges_e": {"C1": -0.4, "H2": 0.1, "C3": 0.7, "H4": 0.08, "O5": -1.01}, "work_function_eV": {"clean": 5.43, "with_it": 5.08}, "d_band_centre_of_the_bonded_atoms_when_clean_eV": -1.77, "largest_move_of_a_slab_atom_Å": 0.17, "wavenumbers_cm-1": "485i 172 228 346 380 422 519 560 637 812 905 1208 1310 2923 2944", "structure_Å": "C1 0.00 0.00 1.38; H2 -0.47 0.10 2.38; C3 1.69 0.17 2.01; H4 1.66 0.82 2.90; O5 2.40 -0.88 2.08; Rh(s) -0.05 -1.49 0.06; Rh(s) -1.34 0.89 0.09; Rh(s) 1.40 0.91 0.16; Rh(s) 2.71 -1.47 0.09"}}, "run_times": ["a search for a fragment's poses with the learned potential PET-MAD (69 atoms): 168 s on 16 vCPUs (AMD EPYC).", "a search for a step's saddles with the learned potential PET-MAD (69 atoms): 617 s on 16 vCPUs (AMD EPYC).", "rev-vdW-DF2 search for a saddle and its ends in our DFT code, with the learned potential PET-MAD choosing the steps, 2 runs (69 atoms): 413 to 515 s each on 16 vCPUs (AMD EPYC).", "rev-vdW-DF2 relaxation of a slab in our DFT code (64 atoms): 27 s on 16 vCPUs (AMD EPYC).", "rev-vdW-DF2 single point on a slab in our DFT code, with a search for lower electronic states, 3 runs (64 to 69 atoms): 21 to 254 s each on 16 vCPUs (AMD EPYC).", "r²SCAN+rVV10 single point on a slab in our DFT code, with a search for lower electronic states, 2 runs (64 to 69 atoms): 103 to 126 s each on 16 vCPUs (AMD EPYC).", "optB88-vdW single point on a slab in our DFT code, with a search for lower electronic states, 2 runs (64 to 69 atoms): 41 to 43 s each on 16 vCPUs (AMD EPYC).", "RPBE single point on a slab in our DFT code, with a search for lower electronic states, 2 runs (64 to 69 atoms): 26 to 43 s each on 16 vCPUs (AMD EPYC).", "searches for saddles and their ends with a learned potential, and not DFT (69 atoms): 17 s on one shared H100.", "rev-vdW-DF2 force constants of an adsorbate by finite differences in our DFT code (69 atoms): 345 s on 16 vCPUs (AMD EPYC)."]}